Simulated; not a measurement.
{"property": "capture of carriers at a defect's level", "host": "α-Al₂O₃", "formula": "Al2O3", "space_group": "R-3c", "defect": "F on a site of O next to Ge on a site of Al", "symbol": "F_O–Ge_Al", "level": "(0/-1)", "series": ["Capture at the levels of F_O–Ge_Al in α-Al₂O₃", "Capture at the (0/-1) level of F_O in α-Al₂O₃, alone and with a neighbouring defect", "Capture at the (0/-1) level of Ge_Al in α-Al₂O₃, alone and with a neighbouring defect"], "method": "Every value is calculated by DFT, and not measured, in our plane-wave PAW DFT code. Each is under its method's name: the screened hybrid HSE06; DD-r²SCAN, which is r²SCAN with a share of 1/ε∞ = 0.322 of unscreened exact exchange; the middle-range hybrid HISS; or plain r²SCAN, whose gap is too narrow. The cell has 190 sites, on r²SCAN's lattice, with one mean-value k-point and smooth cutoffs centred on 510 eV (HSE06 and HISS) and 570 eV (DD-r²SCAN and r²SCAN). Each charge's start came from a search of many sites, shapes and spins in r²SCAN and HSE06, on an earlier build. HSE06 relaxed those starts. To find two states that a downhill path joins, one charge's structure is then given the other charge and relaxed. Each method relaxed both states at those spins, and followed each along the line through the minima, with closed shells kept unpolarised. Lower electronic states were searched for at both minima's structures, and not at the other points. The points take a looser SCF tolerance than the default, which moved a test's energy by under 0.2 meV. Where the carrier leaves its orbital on the defect, the difference of the two curves is extended as a straight line. Levels have Kumagai and Oba's correction (Phys. Rev. B 89, 195205), and count from that method's own band edges. The ions beyond the cell are added, as a second vibration that a point charge displaces, to the relaxation energies, Huang–Rhys factors, light, barriers and cross-sections. Cross-sections follow Alkauskas, Yan and Van de Walle (Phys. Rev. B 90, 075202), on each method's anharmonic curves. All take HSE06's electron–phonon coupling with the bands within 26 meV of the edge, uncorrected for the cell's charge, and a point charge's Sommerfeld factor at HSE06's harmonic mean mass. That analysis is by our own code. There is no spin–orbit coupling, dispersion term, vibrational entropy or narrowing of the gap by vibrations.", "lab_check": {"result": "This kind missed most of the marks that were set before it was compared with measurements. Only its levels passed. The figures are HSE06's, mostly for Si, Ge and GaN, and no gate oxide or silicon nitride was checked.", "levels": "Passed in HSE06 and DD-r²SCAN, and missed in the other two. 55 of 57 were found, and missed by 0.13 eV on average (10% of the gap), and by up to 0.67. DD-r²SCAN's missed by 0.13, HISS's by 0.18 and r²SCAN's by 0.28. Differences within a host missed by 0.14 eV, which is 90% of their mean size, though those over 0.2 eV had the right sign in 93% of pairs. The only three in oxides (Ga₂O₃ and ZnO) were all about 0.4 eV too shallow (34 to 71% of their depth). HSE06's gaps of GaN and AlN are 8% too narrow, and the other hybrids' 5 to 16% too wide. Oxides' gaps may be further off.", "relaxation_energies": "Missed. 20 were too large by 0.17 eV on average (53% of the measured mean), as an offset and not a factor, and the other hybrids' were larger still. In GaN about 0.07 eV of that comes from how the measured ones are defined. Changes within a host were good to 28%, and those over 0.1 eV had the right sign in 96% of pairs. Ten phonon energies were 37% too low, largely as they leave out the ions beyond the cell.", "light": "Missed. All 16 energies were too low, by 0.45 eV on average (17%; DD-r²SCAN's missed by 12% and HISS's by 11%) and by up to 1.3 in ZnO, though changes over 0.2 eV within a host all had the right sign. Ten widths in GaN were within 11% on average, but their order was unreliable.", "cross_sections": "Missed badly. 30 of 44 got a value. The 16 that release under three times their relaxation energy were off by a median factor of 10, and by up to 10⁵. The other 14 were off by a median factor of about 6,000, and by up to 10¹⁰ or more, nearly all too low, as were all 7 at attractive centres.", "barriers": "Missed. The cross-sections' own had a value for only 11, which missed by 0.02 eV on average, or as much as their size. Of the 16 classical barriers on the curves, 8 were under 0.1 eV, and the rest were 0.12 to 2.3 eV. So a high barrier or a small cross-section here doesn't show that the real capture is slow."}, "known_error": "A random sample, of 69 levels of 25 defects, was repeated in HSE06 in a cell about twice as large, at one k-point. In gaps over 2 eV the levels moved by 0.3% of the gap on average, the relaxation energies by 1.5% of their mean and the barriers by 5% of theirs. In narrower gaps those were 1.3%, 7% and 27%, the last mostly in a few cases. Cross-sections typically moved under twofold, but at worst by over 10⁵ (in Ge). By the later, fuller set of those repeats, about one in nine distances between the minima, and one in seven Huang–Rhys factors, moved by 10% or more. Searching 26 crossings in all coordinates changed their barriers by about 20% of their mean, and lowered 5 by over 0.1 eV. In a small cell, VASP's HSE06 repeated 172 sums of the two relaxation energies to 0.3% of their mean in the wider gaps, and to 0.5% in the narrower. In one more it ended in another electronic state, and was 55% higher. A barrier that rests on an extended curve is rough. Searching 61 defects again, with three times the random moves, found a lower state at 7 of their 183 stable charges (4%).", "definitions": "Q is the mass-weighted distance along the straight line from the higher charge's minimum (x = 0) to the lower's (x = 1). A charge's relaxation energy is its energy at the other's structure above its own minimum. Its phonon energy is from the cell's curvature along Q about that minimum, and its Huang–Rhys factor counts the phonons in its relaxation. A barrier on the curves is the least classical energy at which the two states meet, with the carrier at its band's edge. Tunnelling or a crossing off the line can make a real activation energy far lower, and a repulsive centre's field adds to it. Marcus's is (released − λ)²/4λ, for the mean relaxation energy λ, where the two are within twofold. A capture is inverted if it releases more than the final charge's relaxation energy. Light's energies are vertical ones, between the level and that band's edge. They're given where they lie in the gap and both charges keep the carrier on the defect, and don't show that it glows. A width is at half height, for a Gaussian. It takes one vibration along the line for all those in the cell, and so is narrower than they would give wherever soft and stiff ones both take part. A cross-section is for direct capture by many phonons alone, into one final structure, and is the coefficient over √(3kT/m), with the density-of-states mass. It leaves out capture through excited or hydrogen-like states, other vibrations, Auger capture and light, so a real one can be far larger. The carrier is taken to be in its band, though many oxides trap holes by themselves. A host's atom between the sites, with an empty site beside it, has sometimes just swung aside by about 1 Å, with its bonds whole. A small v is a vacancy.", "notes_with_values_in_HSE06_unless_they_name_another_method": ["Some of these results are doubtful; see the notes after them."], "band_gap_eV": {"HSE06": 8.11, "DD-r²SCAN": 10.15, "HISS": 9.45, "r²SCAN": 7.15}, "level_above_valence_band_eV": {"HSE06": 7.52, "DD-r²SCAN": 8.55, "HISS": 8.19, "r²SCAN": 6.7}, "distance_between_the_minima_u½Å": {"HSE06": 4.68, "DD-r²SCAN": 4.79, "HISS": 4.71, "r²SCAN": 4.65}, "longest_move_of_an_atom_Å": {"HSE06": 0.5, "DD-r²SCAN": 0.51, "HISS": 0.5, "r²SCAN": 0.5}, "part_of_each_relaxation_energy_from_ions_beyond_the_cell_eV": 0.39, "states": [{"charge": 0, "net_spin_μB": 0, "structure_in_HSE06": "One F lies 0.48 Å from a 4-fold site of O, with 3 Al at 1.79 to 2.09 Å and 1 O at 2.26 Å. One Ge lies on a 6-fold site of Al, with 5 O at 1.96 to 2.35 Å and 1 F at 2.34 Å. Those two atoms are 2.34 Å apart.", "relaxation_energy_eV": {"HSE06": 1.88, "DD-r²SCAN": 1.99, "HISS": 1.97, "r²SCAN": 1.87}, "phonon_energy_meV": {"HSE06": 30, "DD-r²SCAN": 31, "HISS": 31, "r²SCAN": 30}, "Huang_Rhys_factor": {"HSE06": 54.0, "DD-r²SCAN": 55.0, "HISS": 55.0, "r²SCAN": 54.0}}, {"charge": -1, "net_spin_μB": 1, "structure_in_HSE06": "One F lies 0.59 Å from a 4-fold site of O, with 3 Al at 1.80 to 2.02 Å, 1 O at 2.23 Å and 1 Ge at 2.24 Å. One Ge lies 0.71 Å from a 6-fold site of Al, with 2 O at 1.94 Å and 1 F at 2.24 Å. Those two atoms are 2.24 Å apart.", "relaxation_is_a_rough_one_from_an_extended_curve_in": "HSE06, DD-r²SCAN, HISS and r²SCAN", "relaxation_energy_eV": {"HSE06": 2.02, "DD-r²SCAN": 2.32, "HISS": 2.29, "r²SCAN": 1.93}, "phonon_energy_meV": {"HSE06": 25, "DD-r²SCAN": 26, "HISS": 26, "r²SCAN": 25}, "Huang_Rhys_factor": {"HSE06": 69.0, "DD-r²SCAN": 78.0, "HISS": 76.0, "r²SCAN": 65.0}}], "electron_capture": {"reaction": "F_O–Ge_Al(0) + e⁻ → F_O–Ge_Al(-1)", "centre": "neutral", "energy_released_eV": {"HSE06": 0.59, "DD-r²SCAN": 1.6, "HISS": 1.25, "r²SCAN": 0.45}, "barrier_rests_on_an_extended_curve_in": "HSE06, DD-r²SCAN and r²SCAN", "barrier_on_the_curves_eV": {"DD-r²SCAN": 0.06}, "Marcus's_barrier_eV": {"HSE06": 0.24, "DD-r²SCAN": 0.04, "HISS": 0.09, "r²SCAN": 0.28}, "absorbed_light_that_frees_the_carrier_eV": {"HSE06": 2.48, "DD-r²SCAN": 3.59, "HISS": 3.22, "r²SCAN": 2.33}, "doubts_on_the_cross_section": "The coupling along the line is very weak, as it is where symmetry forbids it, so other vibrations, or a band just past the edge, may carry the capture.", "direct_multiphonon_cross_section_at_300_K_cm²": {"HSE06": 6.1e-22, "DD-r²SCAN": 1.8e-18, "HISS": 1.7e-19, "r²SCAN": 1.3e-22}, "its_range_among_the_hybrids_in_decades": 3.5, "in_HSE06": {"coupling_eV_per_u½Å": 0.0009, "coupling_taken_at": "F_O–Ge_Al(-1)", "Sommerfeld_factor_at_300_K": 1.0, "coefficient_at_300_K_cm³_per_s": 1.2e-14, "cross_section_cm²": {"150 K": 2.3e-24, "450 K": 6.9e-21}, "its_activation_energy_near_300_K_eV": 0.18}}, "hole_capture": {"reaction": "F_O–Ge_Al(-1) + h⁺ → F_O–Ge_Al(0)", "centre": "attractive", "energy_released_eV": {"HSE06": 7.52, "DD-r²SCAN": 8.55, "HISS": 8.19, "r²SCAN": 6.7}, "barrier_on_the_curves_eV": {"HSE06": "over 2.5", "DD-r²SCAN": "over 2.5", "HISS": "over 2.5", "r²SCAN": "over 2.5"}, "Marcus's_barrier_eV": {"HSE06": "over 2.5", "DD-r²SCAN": "over 2.5", "HISS": "over 2.5", "r²SCAN": "over 2.5"}, "emitted_light_eV": {"HSE06": 5.64, "DD-r²SCAN": 6.56, "HISS": 6.22, "r²SCAN": 4.82}, "its_width_at_0_K_eV": {"HSE06": 0.61, "DD-r²SCAN": 0.61, "HISS": 0.62, "r²SCAN": 0.61}, "doubts_on_the_cross_section": "In HSE06 the capture releases over three times its relaxation energy, where one vibration gives far too little, and other routes usually take over. The coupling along the line is very weak, as it is where symmetry forbids it, so other vibrations, or a band just past the edge, may carry the capture. An attractive centre often captures much faster through its hydrogen-like states.", "direct_multiphonon_cross_section_at_300_K_cm²": {"HSE06": "under 1e-24", "DD-r²SCAN": "under 1e-24", "HISS": "under 1e-24", "r²SCAN": "under 1e-24"}, "in_HSE06": {"coupling_eV_per_u½Å": 0.0013, "coupling_taken_at": "F_O–Ge_Al(-1)", "Sommerfeld_factor_at_300_K": 15.0}}, "agreement_between_methods": {"the_level_lies": {"in the gap's upper half": "HSE06, DD-r²SCAN, HISS and r²SCAN"}, "the_lower_barrier_on_the_curves_is": {"the electron's": "HSE06, DD-r²SCAN, HISS and r²SCAN"}, "the_electron's_capture_is": {"not inverted": "HSE06, DD-r²SCAN, HISS and r²SCAN"}, "the_hole's_capture_is": {"inverted": "HSE06, DD-r²SCAN, HISS and r²SCAN"}, "range_of_λ_among_the_hybrids_as_percent_of_its_mean": 10}, "atoms_in_HSE06": {"orbital_that_takes_the_carrier": "By Löwdin's projections at x = 0.4 and one k-point, which can make like atoms differ, it has 62% on Ge1 (mostly p) and 5% on O3 (mostly p), and 3% on the half of the atoms that is furthest from the defect.", "bonds_and_near_distances_that_change_most_Å_from_0_to_-1": ["O3–Ge1 2.050 → 2.653", "O5–Ge1 2.302 → 2.707", "O3–Al5 1.998 → 1.879", "O9–Al4 1.974 → 2.085", "Al2–F1 1.904 → 2.003", "Al5–O8 1.872 → 1.964"], "columns": "atom | place at x = 0, in Å from the defect's middle | move to x = 1, in Å | moments at x = 0 and 1, in μB | Bader charges likewise", "nearest_atoms": ["F1 | -0.57 -0.95 0.36 | -0.02 -0.11 -0.13 | 0.00 0.01 | -0.96 -0.97", "Ge1 | 0.57 0.95 -0.36 | -0.06 -0.07 0.49 | 0.00 0.51 | 1.43 0.81", "Al1 | 0.59 -2.02 1.20 | 0.00 -0.01 0.00 | 0.00 0.01 | 2.60 2.59", "Al2 | -1.94 -0.58 1.64 | -0.02 0.01 -0.02 | 0.00 0.01 | 2.59 2.59", "O1 | 2.42 0.79 0.27 | 0.03 0.00 0.01 | 0.00 0.03 | -1.64 -1.64", "O2 | -0.29 2.60 0.29 | -0.02 0.03 0.00 | 0.00 0.03 | -1.65 -1.65", "O3 | 1.23 2.16 -1.88 | 0.04 0.07 -0.14 | 0.00 0.04 | -1.64 -1.70", "Al3 | -1.93 -0.49 -1.16 | 0.03 0.01 -0.03 | 0.00 0.01 | 2.59 2.59", "O4 | -2.67 -1.79 0.26 | -0.02 -0.01 0.00 | 0.00 0.00 | -1.71 -1.71", "O5 | 1.33 -0.45 -2.02 | 0.00 -0.04 -0.03 | 0.00 0.04 | -1.68 -1.71", "O6 | -1.05 0.82 -2.05 | -0.03 0.00 -0.03 | 0.00 0.04 | -1.69 -1.71", "O7 | -0.95 -1.92 2.48 | 0.01 0.02 -0.03 | 0.00 0.00 | -1.72 -1.72", "Al4 | 0.50 3.68 -1.06 | 0.03 -0.09 -0.05 | 0.00 0.01 | 2.59 2.59", "Al5 | 0.49 0.83 -3.18 | 0.02 0.02 0.13 | 0.00 0.01 | 2.59 2.59", "O8 | -0.21 -0.64 -4.09 | 0.01 0.00 -0.01 | 0.00 0.00 | -1.72 -1.72", "O9 | -0.21 4.97 0.26 | 0.01 0.01 0.01 | 0.00 0.00 | -1.72 -1.72"]}, "curves_in_HSE06": {"columns": "x | Q in u½Å | the cell's energy in eV above its own minimum, of F_O–Ge_Al(0) | of F_O–Ge_Al(-1). Brackets mark a point that the curve leaves out, as one charge's electrons are changing their state there or before it, and a dash one that wasn't obtained.", "points": ["-0.82 | -3.85 | 2.664 | (3.726)", "-0.65 | -3.04 | 1.455 | (2.526)", "-0.46 | -2.17 | 0.646 | (1.727)", "-0.27 | -1.26 | 0.191 | (1.278)", "0.00 | 0.00 | 0.000 | (1.083)", "0.20 | 0.94 | 0.082 | (0.990)", "0.40 | 1.87 | 0.298 | 0.596", "0.60 | 2.81 | 0.617 | 0.264", "0.80 | 3.75 | 1.018 | 0.065", "1.00 | 4.68 | 1.490 | 0.000", "1.29 | 6.05 | 2.305 | 0.140", "1.60 | 7.51 | 3.375 | 0.610", "1.91 | 8.93 | 4.685 | 1.420", "2.20 | 10.33 | 6.361 | 2.633"]}, "host_crystal": {"primitive_cell_Å": ["-4.7596 0.0000 0.0000", "2.3798 -4.1219 0.0000", "-2.3798 1.3740 4.3321"], "supercell_matrix": [[-2, -3, -1], [0, 2, -1], [3, 0, -1]], "nearest_image_Å": 12.7, "means_over_directions_in_r²SCAN": {"optical_permittivity": 3.1, "static_permittivity": 10.1, "mean_longitudinal_optical_phonon_meV": 108}, "masses_of_one_band_and_valley_in_HSE06": {"electron": {"density_of_states": 0.38, "harmonic_mean": 0.38}, "hole": {"density_of_states": 2.1, "harmonic_mean": 0.9}}}, "notes_on_the_results": {"notes_with_values_in_HSE06_unless_they_name_another_method": ["F_O–Ge_Al(-1) is never the lowest charge (a negative U), by at least 0.18 eV: 0 and -3 are equal at 7.34 eV from the valence band's edge."]}, "run_times": ["HSE06 relaxation and search for lower electronic states in our DFT code, 3 runs (190 atoms): 19 to 20 s each on one H100.", "HSE06 in our DFT code: both charges' relaxations, the points of both curves, and the searches for lower electronic states (190 atoms): 146 s on one H100.", "HSE06 relaxation of the perfect supercell, and band edges in the primitive cell, in our DFT code (190 atoms): 22 s on one H200.", "HSE06 electron–phonon couplings with the band edges in our DFT code (190 atoms): 73 s on one H100.", "DD-r²SCAN in our DFT code: both charges' relaxations, the points of both curves, and the searches for lower electronic states (190 atoms): 225 s on one H100.", "DD-r²SCAN relaxation of the perfect supercell, and band edges in the primitive cell, in our DFT code (190 atoms): 15 s on one H100.", "HISS in our DFT code: both charges' relaxations, the points of both curves, and the searches for lower electronic states (190 atoms): 213 s on one H100.", "HISS relaxation of the perfect supercell, and band edges in the primitive cell, in our DFT code (190 atoms): 28 s on one H200.", "r²SCAN in our DFT code: both charges' relaxations, the points of both curves, and the searches for lower electronic states (190 atoms): 631 s on 32 vCPUs (Intel Xeon 6975P-C).", "r²SCAN relaxation of the perfect supercell, and band edges in the primitive cell, in our DFT code (190 atoms): 20 s on 32 vCPUs (Intel Xeon)."]}